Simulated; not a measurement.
{"formula": "RbMgPuSe3", "space_group": "Cmcm", "property": "relaxed structure and formation energy", "method": {"name": "r²SCAN+rVV10", "program": "dft", "known_error": "On compounds of Pa to Cm in our tests, with or without rVV10, it missed over 50 measured formation enthalpies by 0.07 to 0.08 eV per atom and 147 volumes by 2.2% on average."}, "notes": ["A learned potential took the relaxation's first steps, and DFT finished it. No distortion of lower symmetry was looked for, except any that an order of spins or orbitals brings, so the crystal may be unstable against one.", "The values with spin–orbit coupling rest on a further run, with no atom moved and the spins started along c. All the others leave it out. With Pa to Cm we haven't tested the coupling's effect on the formation energy against measurement, and it can differ much between functionals and between programs.", "The hull is built from a list of measured and predicted phases of these elements, in the same method. Most of those were relaxed by a learned potential and then loosely by DFT, which in a few left the potential's cell as it was.", "In our tests the cohesive energies of Th to Cm missed by up to 1 eV per atom.", "The density takes Pu's mass number as 244.", "A label such as Se1 counts that element's sites, in the structure's order.", "The formation energy is relative to bcc Rb, hcp Mg, distorted δ-Pu (not its usual form, antiferromagnetic in r²SCAN+rVV10, unlike the real metal) and trigonal Se.", "Our list of phases has no other structure of this formula, so none was compared.", "A partly filled 5f shell has several states in r²SCAN, and a calculation can end in one that is up to 0.1 eV per atom above the lowest, with another gap and another ranking of the magnetic orders.", "The moments on plutonium are the spins alone, without the orbital moment, which opposes the spin and is usually as large or larger. The real moments on plutonium, and their order, may be quite different, or they may vanish. With five 5f electrons plutonium's real moment is about 1 μB at most, and with six it is zero, so a larger spin here doesn't mean a larger real moment.", "Plutonium has no stable isotope, so this crystal is radioactive.", "With spin–orbit coupling a gap in r²SCAN+rVV10 is usually too narrow, so it needn't be nearer the real one than the gap without.", "r²SCAN+rVV10 can choose the wrong magnetic order, or give one to a crystal that really has none."], "caution": "Some of these results are doubtful; see the notes after them.", "values": {"formation_energy_eV_per_atom": -1.669, "energy_above_hull_meV_per_atom": 36, "cohesive_energy_eV_per_atom": 4.08, "band_gap_eV": 1.01, "gap_is_direct": true, "least_direct_gap_eV": 1.01, "density_g_per_cm3": 5.38, "volume_Å3_per_atom": 30.38, "magnetic_order": "antiferromagnetic", "kind_of_order_is_decided_in_this_method": true, "net_moment_μB_per_formula_unit": 0.0, "formation_energy_with_spin_orbit_eV_per_atom": -1.65, "band_gap_with_spin_orbit_eV": 0.72, "dimensions_of_bonding": 3, "is_polar": false, "nearest_neighbours_Å": {"Mg–Se": 2.53, "Pu–Se": 2.94, "Rb–Se": 3.47}, "neighbours": {"Rb": "8 Se (2 at 3.47, 4 at 3.63 and 2 at 3.91 Å)", "Mg": "4 Se (2 at 2.53 and 2 at 2.61 Å) [MgSe₄ tetrahedron, angles 107 to 117°]", "Pu": "6 Se (4 at 2.94 and 2 at 2.97 Å) [PuSe₆ octahedron, angles 85 to 95°]", "Se1": "2 Mg at 2.61 Å (113° apart), 2 Pu at 2.97 Å and 2 Rb at 3.47 Å", "Se2": "1 Mg at 2.53 Å, 2 Pu at 2.94 Å and 3 Rb (2 at 3.63 and 1 at 3.91 Å)"}, "shortest_distances_of_other_pairs_Å": {"Mg–Pu": 3.6, "Rb–Mg": 3.94}, "lowest_mixture_of_other_formulas": [{"formula": "RbPuSe2", "space_group": "R-3m", "share_of_atoms": 0.667, "formation_energy_eV_per_atom": -1.82, "structure_is_by_analogy": true}, {"formula": "MgSe", "space_group": "Fm-3m", "share_of_atoms": 0.333, "formation_energy_eV_per_atom": -1.473, "structure_is_from": "the Materials Project"}], "energy_above_that_mixture_meV_per_atom": 36}, "structure": {"cell": {"a": 4.345, "b": 14.863, "c": 11.292}, "sites": [["Rb", "4c", 0, 0.2567, 0.25], ["Mg", "4c", 0, 0.5357, 0.25], ["Pu", "4a", 0, 0, 0], ["Se", "4c", 0, 0.9387, 0.25], ["Se", "8f", 0, 0.3751, 0.5594]], "relaxed_in": "r²SCAN+rVV10", "before_relaxation": {"source": "a calculated one from the Alexandria database", "space_group": "Cmcm", "cell": {"a": 4.334, "b": 15.438, "c": 11.352}, "sites": [["Rb", "4c", 0, 0.2558, 0.25], ["Mg", "4c", 0, 0.5331, 0.25], ["Pu", "4a", 0, 0, 0], ["Se", "4c", 0, 0.9382, 0.25], ["Se", "8f", 0, 0.3799, 0.5589]]}}, "notes_on_the_results": {"notes": ["Through its 4 Se, Mg shares edges with 4 Pu, and corners with 2 Mg (Mg–Se–Mg 113°). Through its 6 Se, Pu shares edges with 4 Mg and 2 Pu, and corners with 2 Pu (Pu–Se–Pu 144°). That count leaves out Rb.", "Its gap is called direct or indirect in the zone of the magnetic cell, which is twice as large as the crystal's primitive cell and folds its bands. r²SCAN puts the filled 5f levels of plutonium too high and the empty ones too low, so the real gap may be much wider than r²SCAN's.", "Its band edges weren't searched for again with spin–orbit coupling, so its gap with that may be too wide."]}, "run_times": {"relaxation_and_ground_state": ["The learned potential PET-OMat, first guess at the structure, which DFT may not use (12 atoms): 10 s on 4 vCPUs (AMD EPYC).", "r²SCAN+rVV10 single point (12 atoms, 24 k-points, spin-polarised): 1.7 min on 4 vCPUs (Intel Xeon).", "r²SCAN+rVV10 single point, 18 runs (spin-polarised): from 22 s (12 atoms, 80 k-points, light settings) to 8.0 min (24 atoms, 60 k-points) on 16 vCPUs, summing to 40 min.", "r²SCAN+rVV10 single point, 2 runs (24 atoms, 60 k-points, spin-polarised): 5.5 to 10 min each on 32 vCPUs.", "r²SCAN+rVV10 relaxation, 4 runs (spin-polarised): from 3.8 min (12 atoms, 81 k-points, 9 steps) to 24 min (24 atoms, 15 k-points, 5 steps) on 16 vCPUs (Intel Xeon), summing to 40 min.", "r²SCAN+rVV10 relaxation, 2 runs (24 atoms, spin-polarised): 27 min (36 k-points, 4 steps) and 36 min (60 k-points, 5 steps) on 32 vCPUs (Intel Xeon).", "r²SCAN+rVV10 single point with band energies, 3 runs (24 atoms, spin-polarised): from 1.8 min (12 k-points, bands at 11 k-points) to 8.6 min (96 k-points, bands at 57 k-points) on 16 vCPUs (Intel Xeon), summing to 15 min.", "r²SCAN+rVV10+SOC single point with band energies (24 atoms, 12 k-points, bands at 11 k-points): 15 min on 16 vCPUs (Intel Xeon).", "Together these used 71 vCPU-hours."]}}